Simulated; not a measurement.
{"formula": "AgPI3", "space_group": "P-1", "property": "orbital make-up of the electronic states", "method": {"name": "r²SCAN+rVV10, with Löwdin's projections of the states", "program": "our DFT code", "known_error": "In our tests on 61 crystals, our DFT code and VASP agreed within 0.05 eV on a centre and 1 point on a share nine times in ten, but another choice of orbitals often changes a share by 10 to 60% of itself, and typically moves a centre by 0.1 eV, or by 0.3 for an early metal's d and 0.7 for a metal's p."}, "notes": ["Our DFT code projects the states on free atoms' orbitals, made orthogonal by Löwdin's method, and our own script averages over energy, so counts and shares are approximate.", "A shell's centre is the mean energy of the middle 80% of its filled states, over all its element's atoms, and its marks are the means around their 10% and 90% points. Its count includes its share of the bonds, so a formally empty shell has one too.", "Energies are from the valence-band top, and states are counted down to −12 eV, or −17 for P 3p and I 5p. A shell may have gaps between its marks, so its centre is a mean and needn't be a level. Weight in a distant band can pull a mark far out, and the centre too.", "The shares of the highest filled and the lowest empty state are means over any states that are degenerate with them. Those within 0.3 eV can differ, since a flatter band nearby can outweigh that state.", "The rest of the states lies in shells that aren't named, such as most elements' outer s, or in no orbital, as between the atoms. Most metals' empty p shells aren't projected on, so their neighbours' counts and shares take in part of that weight.", "These states are calculated without spin–orbit coupling, which would split I 5p.", "The remaining notes are on the crystal's structure and ground state.", "r²SCAN+rVV10 puts Cu's and Ag's filled d levels too high, so such a compound's gap is typically 1 to 2 eV too narrow, and can close."], "caution": "The crystal's structure or ground state is in some doubt; see the notes after the results.", "structure": {"cell": {"a": 4.538, "b": 9.109, "c": 10.08, "alpha": 68.35, "beta": 72.46, "gamma": 76.98}, "sites": [["Ag", "2i", 0.2163, 0.1033, 0.4895], ["P", "2i", 0.256, 0.5013, 0.0715], ["I", "2i", 0.3942, 0.8786, 0.3354], ["I", "2i", 0.1427, 0.7929, 0.9969], ["I", "2i", 0.4045, 0.4239, 0.3111]], "relaxed_in": "r²SCAN+rVV10", "starting_structure": "a calculated one from the Alexandria database"}, "values": {"filled_shells": {"Ag 4d": {"electrons_per_atom": 9.9, "centre_eV": -3.2, "lower_mark_eV": -4.2, "upper_mark_eV": -1.5}, "P 3p": {"electrons_per_atom": 3.0, "centre_eV": null, "lower_mark_eV": null, "upper_mark_eV": -1.2}, "I 5p": {"electrons_per_atom": 5.2, "centre_eV": -2.31, "lower_mark_eV": -4.7, "upper_mark_eV": -0.7}}, "shares_within_0.3_eV_of_the_valence_band_top_percent": {"I 5p": 74, "Ag 4d": 24, "P 3p": 1, "the rest": 1}, "shares_within_0.3_eV_of_the_conduction_band_bottom_percent": {"I 5p": 51, "P 3p": 34, "the rest": 15}, "shares_of_the_highest_filled_state_percent": {"I 5p": 75, "Ag 4d": 23, "P 3p": 1, "the rest": 1}, "shares_of_the_lowest_empty_state_percent": {"I 5p": 52, "P 3p": 29, "the rest": 19}}, "ground_state": {"method": "r²SCAN+rVV10", "program": "our DFT code", "energy_above_hull_meV_per_atom": 50, "magnetic_order": "none"}, "notes_on_the_results": {"notes": ["Part of P 3p lies far down, among the s bands, which pull its lower mark down to −11.0 eV, and can pull its centre too, which comes out at −4.55 eV, so neither is given as a value.", "The remaining notes are on the crystal's structure and ground state.", "The crystal's relaxation moved far from the starting structure."]}, "run_times": {"this_property": ["Our DFT code, r²SCAN+rVV10 single point with density of states (10 atoms, 54 k-points, 546-point k-mesh for the density of states): 59 s on 16 vCPUs (Intel Xeon)."]}}